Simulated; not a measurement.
{"reaction": "P(NMe2)3 + NH3 → P(NH2)(NMe2)2 + HNMe2", "what": "Exchange of NMe2 in tris(dimethylamino)phosphine with NH3, in the gas", "ligands": {"NMe2": "dimethylamido", "NH2": "amido"}, "about": "Each species is calculated as one uncharged molecule in vacuum, in its lowest form found, whatever its form in a real solid, liquid or vapour. Molecules are chosen to fill series, and some have never been made.", "series": ["Exchange of NMe2 in M(NMe2)3 with NH3, in the gas", "Exchange of X in PX3 with NH3, in the gas", "Exchange of NMe2 in P(NMe2)3 with a co-reactant, in the gas"], "method": {"program": "The DFT code, in Gaussian basis sets, with all electrons and scalar relativity (X2C).", "structures": "Shapes, conformers and spins were searched with the learned potential OrbMol-v2. The lowest few of each spin were then relaxed in PBE0-D3(BJ), which also gave the harmonic vibrations. That used x2c-TZVPPall on C and H, and the energies' basis on other atoms.", "energies": "Single points on those structures, each with a search for lower electronic states, in x2c-TZVPPall (quadruple zeta from K on) with added diffuse functions, and with no counterpoise correction. Open shells are unrestricted, and so is a singlet where that lowers it. Each species has the spin that is lowest in ωB97M-V, which is the main method. ωB97M(2) is a double hybrid.", "CCSD(T)": "On restricted Hartree–Fock orbitals, in x2c-TZVPPall, plus MP2's change on going to x2c-QZVPPall with added diffuse functions. Hf to Hg instead have cc-pwCVTZ-PP and cc-pwCVQZ-PP, with core potentials. The valence is correlated, with any shells just under it, and the rest is frozen. It isn't extrapolated to a complete basis.", "thermal_terms": "An ideal gas at 1 bar, of rigid rotors with PBE0-D3(BJ)'s unscaled harmonic vibrations. The entropy of modes under about 100 cm⁻¹ is damped by Grimme's formula. Only one conformer counts, so entropies and free energies of floppy molecules are rough. All the methods share these terms, and the spin–orbit shift.", "charges_and_bond_orders": "Intrinsic charges and spin populations come from the DFT code's own form of intrinsic atomic orbitals, and bond orders are Wiberg–Mayer indices in similar orbitals.", "spin_orbit_coupling": "Only degenerate radicals' first-order lowering is counted, from their PBE0 orbitals, or for a free atom from the DFT code's built-in PBE atom."}, "check_against_measurements": "This reaction counts as unchecked, as the check had too few cases like it. On 30 measured exchange enthalpies (nearly all the mean, per ligand, of replacing all of a centre's halides, methyls or hydrides with HF or water), ωB97M-V is off by a mean of 5 kJ/mol (11%), and passes the marks that were set beforehand.", "check_of_the_search": "Of 139 random reactions that were searched again, with 2.5 times the effort and other random starts, 0 of 263 species and 2 of 32 saddles came out over 4 kJ/mol lower. The largest fall in a barrier was 41 kJ/mol (13%). The reaction enthalpies moved by a mean of 0.1 kJ/mol (0.04%). That leaves out 1 whose repeat hadn't ended.", "products_less_reactants": {"enthalpy_at_298_K_kJ_per_mol": {"ωB97M-V": 12.0, "PBE0-D3(BJ)": 9.5, "r²SCAN-D4": 10.0, "ωB97M(2)": 13.0, "CCSD(T)": 13.3}, "agreement": "The 5 values agree on its sign. They span 4 kJ/mol, or 32% of ωB97M-V's.", "its_parts_kJ_per_mol": {"ωB97M-V electronic energy": 10.0, "spin–orbit shift": 0.0, "PBE0-D3(BJ) zero-point energy": 5.7, "heating to 298 K": -3.7}, "PBE0-D3(BJ)_entropy_at_298_K_J_per_mol_K": 23, "ωB97M-V_Gibbs_energy_at_1_bar_kJ_per_mol": {"298 K": 5, "500 K": -1, "700 K": -6}, "D3(BJ)_dispersion's_part_of_PBE0's_value_kJ_per_mol": 10.9}, "barrier": {"path": "One step, in the reactant's spin, in which one molecule of the co-reactant binds to the centre, and passes a hydrogen to the leaving ligand's donor atom. No other mechanism was searched, and one may be faster. Any complex of the two reactants isn't calculated here. Where a Lewis acid meets a base such as NH3 or H2O, the barrier from their complex can be higher by 100 kJ/mol or more.", "search": "It's the lowest found in 32 tries with the learned potential OrbMol-v2, refined in PBE0-D3(BJ). Only the potential's own saddle, which lies close by, was followed downhill to both sides. ", "check_against_measurements": "This kind of step is unchecked, as the check had no such case. A check on 9 measured activation energies (of β-hydride elimination from alkyls of B, Al and Ga, and of the decay of SiH4, Si2H6 and GeH4) missed its marks, as only 5 gave a saddle in PBE0. With ωB97M-V added for such saddles, 9 of the same cases give one, and ωB97M-V is off by a mean of 10 kJ/mol (6.3%), and most on Si2H6, whose saddle lies under its products. Its changes between like molecules are 83% off, and too few are clear for a verdict.", "from_the_separate_reactants_to_the_saddle_without_tunnelling": {"enthalpy_at_298_K_kJ_per_mol": {"ωB97M-V": 186.1, "PBE0-D3(BJ)": 177.3, "r²SCAN-D4": 170.2, "ωB97M(2)": 186.5, "CCSD(T)": 184.8}, "agreement": "The 5 values agree on its sign. They span 16 kJ/mol, or 9% of ωB97M-V's.", "its_parts_kJ_per_mol": {"ωB97M-V electronic energy": 187.9, "spin–orbit shift": 0.0, "PBE0-D3(BJ) zero-point energy": 4.7, "heating to 298 K": -6.4}, "PBE0-D3(BJ)_entropy_at_298_K_J_per_mol_K": -168, "ωB97M-V_Gibbs_energy_at_1_bar_kJ_per_mol": {"298 K": 236, "500 K": 269, "700 K": 301}, "D3(BJ)_dispersion's_part_of_PBE0's_value_kJ_per_mol": -16.3}, "saddle_in_PBE0-D3(BJ)": {"imaginary_wavenumber_cm⁻¹": 211, "breaking": [{"bond": "N–H", "length_Å": 1.608, "order": 0.22}, {"bond": "P–N", "length_Å": 1.94, "order": 0.59}], "forming": [{"bond": "N–H", "length_Å": 1.08, "order": 0.64}, {"bond": "P–N", "length_Å": 2.172, "order": 0.41}], "moving_hydrogen's_intrinsic_charge_e": 0.32, "centre's_intrinsic_charge_e": 0.91, "atoms_Å": "P 0.000 0.000 0.000; C -2.333 -0.604 1.429; N -1.383 0.372 0.962; C -1.172 1.402 1.959; H -2.558 -1.347 0.668; H -3.266 -0.090 1.688; H -1.994 -1.140 2.328; H -0.847 0.979 2.920; H -2.102 1.953 2.135; H -0.414 2.107 1.625; C -2.182 -0.217 -1.975; N -0.901 -0.758 -1.541; C 0.054 -0.846 -2.639; H -2.025 0.712 -2.522; H -2.812 -0.013 -1.114; H -2.681 -0.933 -2.633; H -0.384 -1.392 -3.477; H 0.332 0.158 -2.962; H 0.946 -1.368 -2.295; C 1.404 2.120 -0.960; N 0.084 1.627 -0.679; C -0.943 2.602 -0.925; H 1.540 2.375 -2.021; H 1.634 3.026 -0.379; H 2.139 1.355 -0.699; H -1.911 2.217 -0.608; H -1.007 2.884 -1.987; H -0.754 3.530 -0.365; N -0.257 -2.122 0.385; H -0.931 -1.699 -1.012; H 0.700 -2.450 0.448; H -0.733 -2.504 1.195"}}, "rates": {"method": "Transition-state theory for this one path, with no tunnelling or recrossing, for a free precursor molecule in 100 Pa of the co-reactant. It's capped where the step or its reverse would outrun the collisions of hard spheres 5 Å across. Where the two bind by over about 90 kJ/mol, most of the precursor can be held as their complex, and reacts more slowly than this. It's the forward rate alone, in the high-pressure limit, so a small molecule at a reactor's pressure can be far slower, and a surface far faster. The rates aren't checked against measurements, and an error of 10 kJ/mol changes one 8-fold at 300 °C. The methods share their entropies, whose error can be tenfold too, and isn't in the spread.", "200 °C": {"log10_of_the_rate_per_s": {"ωB97M-V": -19.2, "PBE0-D3(BJ)": -18.3, "r²SCAN-D4": -17.5, "ωB97M(2)": -19.3, "CCSD(T)": -19.1}, "spread_across_methods_in_powers_of_ten": 1.8, "in_ωB97M-V": {"set_by": "the saddle", "ΔH_kJ_per_mol": 186, "log10_of_the_prefactor_of_exp(−ΔH/RT)_per_s": 1.3}}, "300 °C": {"log10_of_the_rate_per_s": {"ωB97M-V": -15.5, "PBE0-D3(BJ)": -14.7, "r²SCAN-D4": -14.1, "ωB97M(2)": -15.6, "CCSD(T)": -15.4}, "spread_across_methods_in_powers_of_ten": 1.5, "in_ωB97M-V": {"set_by": "the saddle", "ΔH_kJ_per_mol": 187, "log10_of_the_prefactor_of_exp(−ΔH/RT)_per_s": 1.5}}, "400 °C": {"log10_of_the_rate_per_s": {"ωB97M-V": -12.9, "PBE0-D3(BJ)": -12.2, "r²SCAN-D4": -11.7, "ωB97M(2)": -12.9, "CCSD(T)": -12.8}, "spread_across_methods_in_powers_of_ten": 1.3, "in_ωB97M-V": {"set_by": "the saddle", "ΔH_kJ_per_mol": 188, "log10_of_the_prefactor_of_exp(−ΔH/RT)_per_s": 1.7}}}, "species": [{"species": "P(NMe2)3", "name": "tris(dimethylamino)phosphine", "formula": "C6H18N3P", "spin": "singlet", "starts_relaxed": {"by the learned potential": 32, "by DFT, until clearly higher": 1}, "in_PBE0-D3(BJ)": {"bonds_to_the_centre": [{"ligand": "NMe2", "count": 1, "distances_Å": {"P–N": 1.734}, "bond_order": 0.83, "relaxed_force_constant_N_per_m": 336, "ligand's_intrinsic_charge_e": -0.31}, {"ligand": "NMe2", "count": 2, "distances_Å": {"P–N": 1.694}, "bond_order": 0.91, "relaxed_force_constant_N_per_m": 362, "ligand's_intrinsic_charge_e": -0.3}], "angles_degrees": {"N–P–N": [97, 98, 111]}, "centre's_charge_e": {"intrinsic": 0.92, "Bader": 2.1}, "dipole_moment_D": 1.17, "highest_filled_level_eV": -5.7, "orbital_gap_eV": 5.45, "zero_point_energy_kJ_per_mol": 655.1, "entropy_at_298_K_J_per_mol_K": 480, "strongest_harmonic_infrared_bands_[cm⁻¹,km/mol]": [[984, 192], [992, 196], [2970, 227], [2983, 168], [3033, 197]], "atoms_Å": "P 0.000 0.000 0.000; C -2.068 -1.007 1.376; N -1.380 0.220 1.026; C -1.124 1.013 2.213; H -2.280 -1.593 0.484; H -3.016 -0.761 1.862; H -1.489 -1.636 2.069; H -0.497 0.486 2.948; H -2.075 1.253 2.696; H -0.627 1.944 1.949; C -2.035 -0.252 -1.886; N -0.806 -0.727 -1.301; C -0.034 -1.582 -2.165; H -1.858 0.370 -2.774; H -2.591 0.333 -1.155; H -2.660 -1.098 -2.193; H -0.605 -2.479 -2.433; H 0.255 -1.081 -3.100; H 0.877 -1.896 -1.653; C 1.641 2.005 -0.688; N 0.298 1.637 -0.322; C -0.703 2.601 -0.706; H 1.757 2.140 -1.773; H 1.929 2.946 -0.204; H 2.335 1.228 -0.366; H -1.680 2.285 -0.343; H -0.757 2.730 -1.796; H -0.475 3.579 -0.268"}}, {"species": "NH3", "name": "ammonia", "formula": "H3N", "smiles": "N", "spin": "singlet"}, {"species": "P(NH2)(NMe2)2", "name": "aminobis(dimethylamino)phosphine", "formula": "C4H14N3P", "spin": "singlet", "starts_relaxed": {"by the learned potential": 32, "by DFT, until clearly higher": 2}, "in_PBE0-D3(BJ)": {"bonds_to_the_centre": [{"ligand": "NH2", "count": 1, "distances_Å": {"P–N": 1.727}, "bond_order": 0.88, "relaxed_force_constant_N_per_m": 346, "ligand's_intrinsic_charge_e": -0.31}, {"ligand": "NMe2", "count": 2, "distances_Å": {"P–N": 1.699}, "bond_order": 0.9, "relaxed_force_constant_N_per_m": 358, "ligand's_intrinsic_charge_e": -0.31}], "angles_degrees": {"N–P–N": [96, 112]}, "centre's_charge_e": {"intrinsic": 0.93, "Bader": 2.1}, "dipole_moment_D": 0.73, "highest_filled_level_eV": -5.95, "orbital_gap_eV": 5.74, "zero_point_energy_kJ_per_mol": 508.4, "entropy_at_298_K_J_per_mol_K": 424, "strongest_harmonic_infrared_bands_[cm⁻¹,km/mol]": [[720, 132], [989, 181], [2982, 140], [2991, 178], [3040, 200]], "atoms_Å": "P 0.000 0.000 0.000; N -0.661 0.284 1.570; H -0.347 1.173 1.935; H -0.383 -0.446 2.213; C -2.147 1.673 -0.608; N -0.754 1.322 -0.756; C -0.173 1.776 -1.995; H -2.518 1.323 0.354; H -2.269 2.761 -0.647; H -2.768 1.240 -1.405; H 0.872 1.465 -2.046; H -0.212 2.869 -2.060; H -0.694 1.372 -2.875; C -0.271 -2.329 -1.290; N -0.822 -1.461 -0.279; C -2.227 -1.678 -0.032; H 0.787 -2.102 -1.433; H -0.779 -2.219 -2.259; H -0.361 -3.378 -0.986; H -2.834 -1.510 -0.932; H -2.574 -1.011 0.755; H -2.398 -2.710 0.294"}}, {"species": "HNMe2", "name": "dimethylamine", "formula": "C2H7N", "smiles": "CNC", "spin": "singlet"}], "run_times": ["search over shapes, conformers and spins, with the learned potential OrbMol-v2, 4 runs (4 to 28 atoms): 11 to 100 s each on 4 vCPUs (AMD EPYC).", "PBE0-D3(BJ) relaxations and vibrations, in the DFT code (28 atoms): 115 s on 16 vCPUs (AMD EPYC).", "single points in four functionals, with PBE0's charges and bond orders, in the DFT code, 2 runs (28 to 32 atoms): 91 to 127 s each on 16 vCPUs (AMD EPYC).", "PBE0-D3(BJ) relaxations and vibrations, in the DFT code, 2 runs (4 to 10 atoms): 7 to 17 s each on 4 vCPUs (AMD EPYC).", "single points in four functionals, with PBE0's charges and bond orders, in the DFT code, 2 runs (4 to 10 atoms): 15 to 28 s each on 4 vCPUs (AMD EPYC).", "PBE0-D3(BJ) relaxations and vibrations, in the DFT code (22 atoms): 153 s on 8 vCPUs (AMD EPYC).", "single points in four functionals, with PBE0's charges and bond orders, in the DFT code (22 atoms): 115 s on 8 vCPUs (AMD EPYC).", "CCSD(T) in a triple-zeta basis, and MP2 in a quadruple-zeta one, in the DFT code (28 atoms): 28 s on one H200.", "CCSD(T) in a triple-zeta basis, and MP2 in a quadruple-zeta one, in the DFT code (4 atoms): 3 s on 4 vCPUs (AMD EPYC).", "CCSD(T) in a triple-zeta basis, and MP2 in a quadruple-zeta one, in the DFT code (22 atoms): 257 s on 32 vCPUs (AMD EPYC).", "CCSD(T) in a triple-zeta basis, and MP2 in a quadruple-zeta one, in the DFT code (10 atoms): 11 s on 8 vCPUs (AMD EPYC).", "search for the saddle point, with the learned potential OrbMol-v2 (32 atoms): 1,081 s on 4 vCPUs (AMD EPYC).", "PBE0-D3(BJ) saddle search and vibrations, in the DFT code (32 atoms): 154 s on 16 vCPUs (AMD EPYC).", "CCSD(T) in a triple-zeta basis, and MP2 in a quadruple-zeta one, in the DFT code (32 atoms): 58 s on one H100."]}